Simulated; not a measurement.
{"material": "amorphous Nb₀.₇Pr₀.₃O₁.₆N₀.₄ on GaN", "family": "amorphous insulators on GaN and silicon carbide", "design": {"channel": "GaN", "host": "Nb", "guest": "Pr", "share": 0.3, "nitrogen": 0.2}, "what": "one periodic stack of amorphous Nb₀.₇Pr₀.₃O₁.₆N₀.₄ and GaN(0001), with two interfaces", "formula": "Ga120Nb25Pr11H18N136O64", "method": "Quenched from the melt with the learned potential PET-MAD, and partly relaxed in r²SCAN (our DFT code) with the channel's inner planes held. The barriers use this stack's line-up, HSE06 edges for the channel, and dielectric-dependent PBE0 edges for the vibrating glass. The channel is two mirrored halves, whose backs are capped with hydrogen and face each other across a gap.", "check_against_measurements": {"summary": "Barriers for holes were compared with 18 photoemission values from three groups, mostly of simple oxides on GaN. A change of insulator within one group's values was 0.63 eV off, against 1.03 eV for predicting no change, but among the metal oxides alone it was hardly better than predicting no change. Barriers for electrons failed the same check (1.6 eV off, no better than no change), and oxynitrides, the interface's own dipole and the other properties are unchecked.", "properties": {"barrier for holes": {"bar": "missed, with an error in a change of 0.63 eV, where 0.5 was allowed and predicting no change gives 1.03", "least_change_taken_as_resolved": "0.65 eV"}}, "failed": {"barrier for electrons": "an error in a change of 1.63 eV, against a bar of 0.50 and 1.60 for predicting no change"}}, "known_limit": "Against 12 measured cases on GaN and SiC, ten of this method's conduction edges were within about 0.8 eV, as often high as low. MgO's was about 3 eV too low, and that of an oxide of Al and Ti 1.5 eV too high. So a change in the barrier for electrons between insulators was no better than predicting none. Where our DFT code holds a lanthanide's 4f shell in the core, it uses pslibrary's PAW files with an added f projector. That projector was set by agreement with VASP, so a repeat in VASP isn't wholly independent.", "caveats": ["The learned potential treated Pr as La. DFT has Pr with its 4f shell in the core, so the edges leave out any 4f levels.", "By our own rule, a cell is partly crystallised if its cations' strongest Bragg peak is over half a perfect crystal's. Glassy ones have 0.15 to 0.4 of it, and some lie between.", "The hybrid's gaps of these glasses can miss those of real films by about 2 eV either way. Silica's is 9.9 eV against a measured 8.9 (Afanas'ev and Stesmans, 2000), and MgO's barriers on GaN are 2.3 eV for holes and 0.1 for electrons, against a measured 1.2 and 2.8 (Supardan and colleagues, 2019)."], "quench_ps": 13.8, "partly_crystallised": false, "strongest_bragg_peak_of_the_cations": 0.255, "barriers_ev": {"electrons": 0.662, "holes": 0.07}, "r2scan_gap_at_one_k_point_ev": 1.605, "largest_force_left_ev_angstrom": 0.212, "structure_from_learned_potential": {"lattice_angstrom": [[9.567, 5.524, 0.0], [-9.567, 5.524, 0.0], [0.0, 0.0, 48.204]], "sites_fractional": [["Ga", 0.9926, 0.4973, 0.5859], ["Ga", 0.1592, 0.8279, 0.583], ["Ga", 0.9955, 0.9981, 0.5829], ["Ga", 0.1638, 0.3339, 0.5736], ["Ga", 0.3263, 0.6645, 0.5838], ["Ga", 0.3365, 0.1612, 0.5841], ["Ga", 0.4907, 0.4916, 0.584], ["Ga", 0.6638, 0.8317, 0.5815], ["Ga", 0.4981, 0.996, 0.5741], ["Ga", 0.6628, 0.3296, 0.5845], ["Ga", 0.828, 0.6644, 0.5826], ["Ga", 0.8346, 0.1651, 0.5806], ["N", 0.1581, 0.6617, 0.5697], ["N", 0.3283, 0.9931, 0.5687], ["N", 0.1675, 0.1656, 0.57], ["N", 0.3317, 0.5016, 0.5684], ["N", 0.4952, 0.8274, 0.5683], ["N", 0.4973, 0.3284, 0.5694], ["N", 0.6584, 0.6613, 0.57], ["N", 0.8314, 0.9979, 0.5678], ["N", 0.666, 0.1646, 0.5685], ["N", 0.828, 0.4972, 0.5699], ["N", 0.9957, 0.8325, 0.5689], ["N", 0.9971, 0.3352, 0.568], ["Ga", 0.1648, 0.6655, 0.5291], ["Ga", 0.3305, 0.9989, 0.5275], ["Ga", 0.1669, 0.1643, 0.5279], ["Ga", 0.336, 0.5026, 0.5275], ["Ga", 0.4994, 0.8306, 0.5273], ["Ga", 0.5003, 0.333, 0.529], ["Ga", 0.6659, 0.6654, 0.5288], ["Ga", 0.8335, 0.9995, 0.5278], ["Ga", 0.6682, 0.1689, 0.5274], ["Ga", 0.833, 0.4998, 0.5292], ["Ga", 0.999, 0.8326, 0.5285], ["Ga", 0.9981, 0.3348, 0.5271], ["N", 0.0, 0.5, 0.5149], ["N", 0.1667, 0.8333, 0.5149], ["N", 0.0, 0.0, 0.5149], ["N", 0.1667, 0.3333, 0.5149], ["N", 0.3333, 0.6667, 0.5149], ["N", 0.3333, 0.1667, 0.5149], ["N", 0.5, 0.5, 0.5149], ["N", 0.6667, 0.8333, 0.5149], ["N", 0.5, 0.0, 0.5149], ["N", 0.6667, 0.3333, 0.5149], ["N", 0.8333, 0.6667, 0.5149], ["N", 0.8333, 0.1667, 0.5149], ["Ga", 0.0, 0.5, 0.4743], ["Ga", 0.1667, 0.8333, 0.4743], ["Ga", 0.0, 0.0, 0.4743], ["Ga", 0.1667, 0.3333, 0.4743], ["Ga", 0.3333, 0.6667, 0.4743], ["Ga", 0.3333, 0.1667, 0.4743], ["Ga", 0.5, 0.5, 0.4743], ["Ga", 0.6667, 0.8333, 0.4743], ["Ga", 0.5, 0.0, 0.4743], ["Ga", 0.6667, 0.3333, 0.4743], ["Ga", 0.8333, 0.6667, 0.4743], ["Ga", 0.8333, 0.1667, 0.4743], ["N", 0.1667, 0.6667, 0.461], ["N", 0.3333, 1.0, 0.461], ["N", 0.1667, 0.1667, 0.461], ["N", 0.3333, 0.5, 0.461], ["N", 0.5, 0.8333, 0.461], ["N", 0.5, 0.3333, 0.461], ["N", 0.6667, 0.6667, 0.461], ["N", 0.8333, 1.0, 0.461], ["N", 0.6667, 0.1667, 0.461], ["N", 0.8333, 0.5, 0.461], ["N", 0.0, 0.8333, 0.461], ["N", 1.0, 0.3333, 0.461], ["Ga", 0.1667, 0.6667, 0.4204], ["Ga", 0.3333, 1.0, 0.4204], ["Ga", 0.1667, 0.1667, 0.4204], ["Ga", 0.3333, 0.5, 0.4204], ["Ga", 0.5, 0.8333, 0.4204], ["Ga", 0.5, 0.3333, 0.4204], ["Ga", 0.6667, 0.6667, 0.4204], ["Ga", 0.8333, 1.0, 0.4204], ["Ga", 0.6667, 0.1667, 0.4204], ["Ga", 0.8333, 0.5, 0.4204], ["Ga", 0.0, 0.8333, 0.4204], ["Ga", 1.0, 0.3333, 0.4204], ["N", 0.0, 0.5, 0.4071], ["N", 0.1667, 0.8333, 0.4071], ["N", 0.0, 0.0, 0.4071], ["N", 0.1667, 0.3333, 0.4071], ["N", 0.3333, 0.6667, 0.4071], ["N", 0.3333, 0.1667, 0.4071], ["N", 0.5, 0.5, 0.4071], ["N", 0.6667, 0.8333, 0.4071], ["N", 0.5, 0.0, 0.4071], ["N", 0.6667, 0.3333, 0.4071], ["N", 0.8333, 0.6667, 0.4071], ["N", 0.8333, 0.1667, 0.4071], ["Ga", 0.0, 0.5, 0.3665], ["Ga", 0.1667, 0.8333, 0.3665], ["Ga", 0.0, 0.0, 0.3665], ["Ga", 0.1667, 0.3333, 0.3665], ["Ga", 0.3333, 0.6667, 0.3665], ["Ga", 0.3333, 0.1667, 0.3665], ["Ga", 0.5, 0.5, 0.3665], ["Ga", 0.6667, 0.8333, 0.3665], ["Ga", 0.5, 0.0, 0.3665], ["Ga", 0.6667, 0.3333, 0.3665], ["Ga", 0.8333, 0.6667, 0.3665], ["Ga", 0.8333, 0.1667, 0.3665], ["N", 0.1667, 0.6667, 0.3533], ["N", 0.3333, 1.0, 0.3533], ["N", 0.1667, 0.1667, 0.3533], ["N", 0.3333, 0.5, 0.3533], ["N", 0.5, 0.8333, 0.3533], ["N", 0.5, 0.3333, 0.3533], ["N", 0.6667, 0.6667, 0.3533], ["N", 0.8333, 1.0, 0.3533], ["N", 0.6667, 0.1667, 0.3533], ["N", 0.8333, 0.5, 0.3533], ["N", 0.0, 0.8333, 0.3533], ["N", 1.0, 0.3333, 0.3533], ["H", 0.3333, 1.0, 0.3321], ["H", 0.1667, 0.1667, 0.3321], ["H", 0.3333, 0.5, 0.3321], ["H", 0.5, 0.8333, 0.3321], ["H", 0.6667, 0.6667, 0.3321], ["H", 0.6667, 0.1667, 0.3321], ["H", 0.8333, 0.5, 0.3321], ["H", 0.0, 0.8333, 0.3321], ["H", 1.0, 0.3333, 0.3321], ["Ga", 0.9983, 0.5058, 0.0001], ["Ga", 0.167, 0.8373, 0.9991], ["Ga", 1.0, 0.0013, 0.0016], ["Ga", 0.1671, 0.3382, 0.0003], ["Ga", 0.3317, 0.6685, 0.0009], ["Ga", 0.3313, 0.1674, 0.9998], ["Ga", 0.5058, 0.5034, 0.9971], ["Ga", 0.6664, 0.8354, 0.0004], ["Ga", 0.5011, 0.0051, 0.0016], ["Ga", 0.6627, 0.3332, 0.0012], ["Ga", 0.8338, 0.6728, 0.0023], ["Ga", 0.8327, 0.1692, 0.002], ["N", 0.1659, 0.6707, 0.0133], ["N", 0.3325, 0.0017, 0.0132], ["N", 0.1664, 0.1709, 0.0135], ["N", 0.3372, 0.5024, 0.0117], ["N", 0.4998, 0.8361, 0.014], ["N", 0.4958, 0.3347, 0.013], ["N", 0.6649, 0.6685, 0.014], ["N", 0.8331, 0.0011, 0.0138], ["N", 0.6677, 0.17, 0.0142], ["N", 0.8293, 0.5014, 0.0134], ["N", 0.0034, 0.838, 0.0144], ["N", 0.0005, 0.3399, 0.0133], ["Ga", 0.1667, 0.6676, 0.0538], ["Ga", 0.3328, 0.9999, 0.0538], ["Ga", 0.1671, 0.1674, 0.0539], ["Ga", 0.3349, 0.5004, 0.0532], ["Ga", 0.5003, 0.8336, 0.0541], ["Ga", 0.499, 0.3339, 0.0535], ["Ga", 0.6656, 0.6664, 0.054], ["Ga", 0.833, 0.9994, 0.0542], ["Ga", 0.6667, 0.167, 0.0545], ["Ga", 0.8328, 0.5, 0.054], ["Ga", 0.0011, 0.8341, 0.0544], ["Ga", 0.0006, 0.3348, 0.0539], ["N", 0.0, 0.5, 0.0672], ["N", 0.1667, 0.8333, 0.0672], ["N", 0.0, 0.0, 0.0672], ["N", 0.1667, 0.3333, 0.0672], ["N", 0.3333, 0.6667, 0.0672], ["N", 0.3333, 0.1667, 0.0672], ["N", 0.5, 0.5, 0.0672], ["N", 0.6667, 0.8333, 0.0672], ["N", 0.5, 0.0, 0.0672], ["N", 0.6667, 0.3333, 0.0672], ["N", 0.8333, 0.6667, 0.0672], ["N", 0.8333, 0.1667, 0.0672], ["Ga", 0.0, 0.5, 0.1078], ["Ga", 0.1667, 0.8333, 0.1078], ["Ga", 0.0, 0.0, 0.1078], ["Ga", 0.1667, 0.3333, 0.1078], ["Ga", 0.3333, 0.6667, 0.1078], ["Ga", 0.3333, 0.1667, 0.1078], ["Ga", 0.5, 0.5, 0.1078], ["Ga", 0.6667, 0.8333, 0.1078], ["Ga", 0.5, 0.0, 0.1078], ["Ga", 0.6667, 0.3333, 0.1078], ["Ga", 0.8333, 0.6667, 0.1078], ["Ga", 0.8333, 0.1667, 0.1078], ["N", 0.1667, 0.6667, 0.121], ["N", 0.3333, 1.0, 0.121], ["N", 0.1667, 0.1667, 0.121], ["N", 0.3333, 0.5, 0.121], ["N", 0.5, 0.8333, 0.121], ["N", 0.5, 0.3333, 0.121], ["N", 0.6667, 0.6667, 0.121], ["N", 0.8333, 1.0, 0.121], ["N", 0.6667, 0.1667, 0.121], ["N", 0.8333, 0.5, 0.121], ["N", 0.0, 0.8333, 0.121], ["N", 1.0, 0.3333, 0.121], ["Ga", 0.1667, 0.6667, 0.1616], ["Ga", 0.3333, 1.0, 0.1616], ["Ga", 0.1667, 0.1667, 0.1616], ["Ga", 0.3333, 0.5, 0.1616], ["Ga", 0.5, 0.8333, 0.1616], ["Ga", 0.5, 0.3333, 0.1616], ["Ga", 0.6667, 0.6667, 0.1616], ["Ga", 0.8333, 1.0, 0.1616], ["Ga", 0.6667, 0.1667, 0.1616], ["Ga", 0.8333, 0.5, 0.1616], ["Ga", 0.0, 0.8333, 0.1616], ["Ga", 1.0, 0.3333, 0.1616], ["N", 0.0, 0.5, 0.1749], ["N", 0.1667, 0.8333, 0.1749], ["N", 0.0, 0.0, 0.1749], ["N", 0.1667, 0.3333, 0.1749], ["N", 0.3333, 0.6667, 0.1749], ["N", 0.3333, 0.1667, 0.1749], ["N", 0.5, 0.5, 0.1749], ["N", 0.6667, 0.8333, 0.1749], ["N", 0.5, 0.0, 0.1749], ["N", 0.6667, 0.3333, 0.1749], ["N", 0.8333, 0.6667, 0.1749], ["N", 0.8333, 0.1667, 0.1749], ["Ga", 0.0, 0.5, 0.2155], ["Ga", 0.1667, 0.8333, 0.2155], ["Ga", 0.0, 0.0, 0.2155], ["Ga", 0.1667, 0.3333, 0.2155], ["Ga", 0.3333, 0.6667, 0.2155], ["Ga", 0.3333, 0.1667, 0.2155], ["Ga", 0.5, 0.5, 0.2155], ["Ga", 0.6667, 0.8333, 0.2155], ["Ga", 0.5, 0.0, 0.2155], ["Ga", 0.6667, 0.3333, 0.2155], ["Ga", 0.8333, 0.6667, 0.2155], ["Ga", 0.8333, 0.1667, 0.2155], ["N", 0.1667, 0.6667, 0.2288], ["N", 0.3333, 1.0, 0.2288], ["N", 0.1667, 0.1667, 0.2288], ["N", 0.3333, 0.5, 0.2288], ["N", 0.5, 0.8333, 0.2288], ["N", 0.5, 0.3333, 0.2288], ["N", 0.6667, 0.6667, 0.2288], ["N", 0.8333, 1.0, 0.2288], ["N", 0.6667, 0.1667, 0.2288], ["N", 0.8333, 0.5, 0.2288], ["N", 0.0, 0.8333, 0.2288], ["N", 1.0, 0.3333, 0.2288], ["H", 0.3333, 1.0, 0.25], ["H", 0.1667, 0.1667, 0.25], ["H", 0.3333, 0.5, 0.25], ["H", 0.5, 0.8333, 0.25], ["H", 0.6667, 0.6667, 0.25], ["H", 0.6667, 0.1667, 0.25], ["H", 0.8333, 0.5, 0.25], ["H", 0.0, 0.8333, 0.25], ["H", 1.0, 0.3333, 0.25], ["Nb", 0.3003, 0.3313, 0.8865], ["Pr", 0.0607, 0.1407, 0.7627], ["O", 0.3047, 0.1346, 0.9619], ["Pr", 0.2051, 0.8489, 0.7179], ["O", 0.0927, 0.0491, 0.8081], ["O", 0.9089, 0.8844, 0.7697], ["O", 0.8877, 0.3853, 0.8683], ["N", 0.1136, 0.2568, 0.8632], ["O", 0.429, 0.8594, 0.8122], ["Pr", 0.6211, 0.4878, 0.6534], ["O", 0.7985, 0.8996, 0.7193], ["N", 0.3154, 0.5129, 0.752], ["O", 0.0239, 0.9564, 0.8681], ["O", 0.0899, 0.787, 0.8017], ["O", 0.3287, 0.0043, 0.762], ["O", 0.6734, 0.8729, 0.6187], ["Nb", 0.479, 0.7001, 0.887], ["O", 0.7078, 0.0826, 0.6603], ["O", 0.3026, 0.8434, 0.6798], ["O", 0.5663, 0.0311, 0.8529], ["Nb", 0.2454, 0.767, 0.823], ["O", 0.3951, 0.3426, 0.8539], ["O", 0.8325, 0.6476, 0.8043], ["O", 0.2208, 0.8801, 0.8509], ["Pr", 0.6369, 0.597, 0.8333], ["O", 0.1424, 0.5921, 0.7986], ["O", 0.7882, 0.8544, 0.8225], ["O", 0.6878, 0.3127, 0.9069], ["O", 0.3162, 0.2403, 0.7659], ["N", 0.6497, 0.8241, 0.9608], ["Nb", 0.4601, 0.4691, 0.7609], ["O", 0.5342, 0.3839, 0.7372], ["Pr", 0.6743, 0.11, 0.8941], ["O", 0.9383, 0.3843, 0.6829], ["Nb", 0.7001, 0.2283, 0.7869], ["N", 0.5554, 0.517, 0.958], ["N", 0.6283, 0.6963, 0.9039], ["O", 0.1279, 0.818, 0.6212], ["O", 0.851, 0.1651, 0.9639], ["O", 0.1224, 0.9847, 0.6715], ["Nb", 0.9773, 0.9815, 0.6931], ["O", 0.5083, 0.0012, 0.9632], ["O", 0.9956, 0.8527, 0.7196], ["O", 0.4191, 0.2902, 0.6678], ["O", 0.1005, 0.334, 0.7908], ["Pr", 0.3401, 0.2005, 0.8152], ["N", 0.3305, 0.5049, 0.8933], ["Nb", 0.6268, 0.9358, 0.8322], ["O", 0.3882, 0.0952, 0.7098], ["Pr", 0.789, 0.4197, 0.7161], ["O", 0.1425, 0.8467, 0.9602], ["N", 0.2133, 0.4306, 0.679], ["O", 0.1422, 0.3316, 0.9615], ["O", 0.8626, 0.1775, 0.6185], ["Pr", 0.0543, 0.4073, 0.8352], ["O", 0.8249, 0.6773, 0.6215], ["O", 0.6754, 0.4713, 0.8651], ["Nb", 0.812, 0.3073, 0.6428], ["Pr", 0.1716, 0.6284, 0.654], ["Nb", 0.1811, 0.0145, 0.9351], ["O", 0.6254, 0.3021, 0.9637], ["O", 0.6893, 0.3359, 0.6753], ["Pr", 0.2407, 0.2572, 0.6434], ["O", 0.3259, 0.1275, 0.6212], ["O", 0.4273, 0.3104, 0.9132], ["N", 0.7781, 0.5595, 0.923], ["N", 0.9618, 0.46, 0.6246], ["N", 0.8721, 0.4103, 0.7921], ["N", 0.6602, 0.3001, 0.6231], ["O", 0.8547, 0.7242, 0.9652], ["O", 0.0808, 0.1551, 0.716], ["O", 0.9832, 0.6957, 0.6696], ["Nb", 0.7856, 0.7351, 0.7319], ["O", 0.261, 0.9786, 0.9056], ["Nb", 0.4424, 0.1693, 0.7444], ["O", 0.8542, 0.6085, 0.751], ["O", 0.0014, 0.8566, 0.9185], ["Nb", 0.5985, 0.3807, 0.9325], ["Nb", 0.9816, 0.8134, 0.6435], ["O", 0.9851, 0.9997, 0.6209], ["Nb", 0.1426, 0.4785, 0.7629], ["N", 0.5462, 0.7544, 0.8491], ["Nb", 0.957, 0.6024, 0.782], ["Nb", 0.0537, 0.3093, 0.695], ["Nb", 0.9756, 0.0913, 0.8772], ["Nb", 0.0846, 0.8226, 0.8812], ["O", 0.3333, 0.6887, 0.9628], ["N", 0.8445, 0.8732, 0.6647], ["O", 0.8949, 0.1389, 0.91], ["Pr", 0.4503, 0.1016, 0.6602], ["O", 0.8056, 0.0484, 0.8589], ["O", 0.9237, 0.6861, 0.8608], ["N", 0.0428, 0.6547, 0.9033], ["O", 0.0139, 0.0293, 0.9624], ["O", 0.1353, 0.1527, 0.914], ["O", 0.4518, 0.4528, 0.6209], ["Nb", 0.9761, 0.6722, 0.939], ["Nb", 0.6872, 0.687, 0.9411], ["O", 0.0201, 0.34, 0.737], ["O", 0.9864, 0.1498, 0.6687], ["Nb", 0.9418, 0.8618, 0.8055], ["O", 0.2239, 0.6375, 0.8489], ["N", 0.6394, 0.2126, 0.7498], ["Nb", 0.8034, 0.0029, 0.6427], ["N", 0.4903, 0.8588, 0.9083], ["O", 0.317, 0.6684, 0.6205], ["O", 0.5576, 0.2301, 0.8058], ["O", 0.0904, 0.6179, 0.7493], ["O", 0.4724, 0.4516, 0.7993], ["Nb", 0.8322, 0.5054, 0.8835], ["O", 0.7241, 0.6079, 0.7037], ["Nb", 0.4898, 0.8399, 0.9473], ["O", 0.6228, 0.6511, 0.7566], ["O", 0.7227, 0.0772, 0.8008], ["O", 0.9889, 0.5477, 0.9633], ["Nb", 0.0004, 0.1751, 0.9448]]}, "structure_after_r2scan": {"lattice_angstrom": [[9.567, 5.524, 0.0], [-9.567, 5.524, 0.0], [0.0, 0.0, 48.204]], "sites_fractional": [["Ga", 0.9954, 0.4985, 0.587], ["Ga", 0.1635, 0.8313, 0.5832], ["Ga", 0.9984, 0.0009, 0.5822], ["Ga", 0.1645, 0.3352, 0.5741], ["Ga", 0.3267, 0.6649, 0.585], ["Ga", 0.3379, 0.1648, 0.5833], ["Ga", 0.4955, 0.4953, 0.584], ["Ga", 0.6676, 0.8358, 0.583], ["Ga", 0.501, 0.9991, 0.5752], ["Ga", 0.6652, 0.3319, 0.5834], ["Ga", 0.831, 0.6673, 0.5824], ["Ga", 0.8373, 0.1659, 0.5802], ["N", 0.1603, 0.6636, 0.5699], ["N", 0.3317, 0.9961, 0.5685], ["N", 0.1691, 0.1678, 0.569], ["N", 0.3335, 0.5025, 0.5688], ["N", 0.4975, 0.8294, 0.5693], ["N", 0.4996, 0.3315, 0.5687], ["N", 0.6619, 0.6658, 0.5701], ["N", 0.8328, 0.9984, 0.5675], ["N", 0.6689, 0.1659, 0.568], ["N", 0.8318, 0.5002, 0.5698], ["N", 0.9989, 0.8345, 0.5688], ["N", 0.9989, 0.3375, 0.5677], ["Ga", 0.1648, 0.6655, 0.5296], ["Ga", 0.331, 0.999, 0.5278], ["Ga", 0.167, 0.165, 0.5279], ["Ga", 0.3361, 0.5029, 0.528], ["Ga", 0.4997, 0.8308, 0.5282], ["Ga", 0.5005, 0.3335, 0.5289], ["Ga", 0.6663, 0.6663, 0.5292], ["Ga", 0.8332, 0.9992, 0.5279], ["Ga", 0.6681, 0.1685, 0.5275], ["Ga", 0.8338, 0.5003, 0.5294], ["Ga", 0.9995, 0.8328, 0.5286], ["Ga", 0.9985, 0.3352, 0.5274], ["N", 0.0, 0.5, 0.5149], ["N", 0.1667, 0.8333, 0.5149], ["N", 0.0, 0.0, 0.5149], ["N", 0.1667, 0.3333, 0.5149], ["N", 0.3333, 0.6667, 0.5149], ["N", 0.3333, 0.1667, 0.5149], ["N", 0.5, 0.5, 0.5149], ["N", 0.6667, 0.8333, 0.5149], ["N", 0.5, 0.0, 0.5149], ["N", 0.6667, 0.3333, 0.5149], ["N", 0.8333, 0.6667, 0.5149], ["N", 0.8333, 0.1667, 0.5149], ["Ga", 0.0, 0.5, 0.4743], ["Ga", 0.1667, 0.8333, 0.4743], ["Ga", 0.0, 0.0, 0.4743], ["Ga", 0.1667, 0.3333, 0.4743], ["Ga", 0.3333, 0.6667, 0.4743], ["Ga", 0.3333, 0.1667, 0.4743], ["Ga", 0.5, 0.5, 0.4743], ["Ga", 0.6667, 0.8333, 0.4743], ["Ga", 0.5, 0.0, 0.4743], ["Ga", 0.6667, 0.3333, 0.4743], ["Ga", 0.8333, 0.6667, 0.4743], ["Ga", 0.8333, 0.1667, 0.4743], ["N", 0.1667, 0.6667, 0.461], ["N", 0.3333, 1.0, 0.461], ["N", 0.1667, 0.1667, 0.461], ["N", 0.3333, 0.5, 0.461], ["N", 0.5, 0.8333, 0.461], ["N", 0.5, 0.3333, 0.461], ["N", 0.6667, 0.6667, 0.461], ["N", 0.8333, 1.0, 0.461], ["N", 0.6667, 0.1667, 0.461], ["N", 0.8333, 0.5, 0.461], ["N", 0.0, 0.8333, 0.461], ["N", 1.0, 0.3333, 0.461], ["Ga", 0.1667, 0.6667, 0.4204], ["Ga", 0.3333, 1.0, 0.4204], ["Ga", 0.1667, 0.1667, 0.4204], ["Ga", 0.3333, 0.5, 0.4204], ["Ga", 0.5, 0.8333, 0.4204], ["Ga", 0.5, 0.3333, 0.4204], ["Ga", 0.6667, 0.6667, 0.4204], ["Ga", 0.8333, 1.0, 0.4204], ["Ga", 0.6667, 0.1667, 0.4204], ["Ga", 0.8333, 0.5, 0.4204], ["Ga", 0.0, 0.8333, 0.4204], ["Ga", 1.0, 0.3333, 0.4204], ["N", 0.0, 0.5, 0.4071], ["N", 0.1667, 0.8333, 0.4071], ["N", 0.0, 0.0, 0.4071], ["N", 0.1667, 0.3333, 0.4071], ["N", 0.3333, 0.6667, 0.4071], ["N", 0.3333, 0.1667, 0.4071], ["N", 0.5, 0.5, 0.4071], ["N", 0.6667, 0.8333, 0.4071], ["N", 0.5, 0.0, 0.4071], ["N", 0.6667, 0.3333, 0.4071], ["N", 0.8333, 0.6667, 0.4071], ["N", 0.8333, 0.1667, 0.4071], ["Ga", 0.0, 0.5, 0.3665], ["Ga", 0.1667, 0.8333, 0.3665], ["Ga", 0.0, 0.0, 0.3665], ["Ga", 0.1667, 0.3333, 0.3665], ["Ga", 0.3333, 0.6667, 0.3665], ["Ga", 0.3333, 0.1667, 0.3665], ["Ga", 0.5, 0.5, 0.3665], ["Ga", 0.6667, 0.8333, 0.3665], ["Ga", 0.5, 0.0, 0.3665], ["Ga", 0.6667, 0.3333, 0.3665], ["Ga", 0.8333, 0.6667, 0.3665], ["Ga", 0.8333, 0.1667, 0.3665], ["N", 0.1667, 0.6667, 0.3533], ["N", 0.3333, 1.0, 0.3533], ["N", 0.1667, 0.1667, 0.3533], ["N", 0.3333, 0.5, 0.3533], ["N", 0.5, 0.8333, 0.3533], ["N", 0.5, 0.3333, 0.3533], ["N", 0.6667, 0.6667, 0.3533], ["N", 0.8333, 1.0, 0.3533], ["N", 0.6667, 0.1667, 0.3533], ["N", 0.8333, 0.5, 0.3533], ["N", 0.0, 0.8333, 0.3533], ["N", 1.0, 0.3333, 0.3533], ["H", 0.3333, 1.0, 0.3321], ["H", 0.1667, 0.1667, 0.3321], ["H", 0.3333, 0.5, 0.3321], ["H", 0.5, 0.8333, 0.3321], ["H", 0.6667, 0.6667, 0.3321], ["H", 0.6667, 0.1667, 0.3321], ["H", 0.8333, 0.5, 0.3321], ["H", 0.0, 0.8333, 0.3321], ["H", 1.0, 0.3333, 0.3321], ["Ga", 0.9998, 0.5029, 0.0002], ["Ga", 0.1682, 0.8344, 0.9993], ["Ga", 0.0019, 0.9997, 0.0014], ["Ga", 0.1695, 0.3365, 0.9999], ["Ga", 0.3332, 0.6669, 0.9999], ["Ga", 0.3331, 0.165, 0.9994], ["Ga", 0.5083, 0.5001, 0.9964], ["Ga", 0.6679, 0.8325, 0.9998], ["Ga", 0.5031, 0.0033, 0.0009], ["Ga", 0.6649, 0.3308, 0.0014], ["Ga", 0.8361, 0.671, 0.0021], ["Ga", 0.835, 0.1669, 0.0011], ["N", 0.1678, 0.6684, 0.0132], ["N", 0.3346, 0.9997, 0.0131], ["N", 0.1686, 0.1693, 0.0133], ["N", 0.3397, 0.5014, 0.0113], ["N", 0.5013, 0.8341, 0.0135], ["N", 0.4976, 0.3323, 0.0129], ["N", 0.6666, 0.6661, 0.0137], ["N", 0.8345, 0.999, 0.0136], ["N", 0.6701, 0.1673, 0.014], ["N", 0.8313, 0.5, 0.0135], ["N", 0.0051, 0.8366, 0.0143], ["N", 0.0023, 0.3373, 0.0131], ["Ga", 0.1671, 0.6675, 0.0536], ["Ga", 0.3332, 0.9998, 0.0536], ["Ga", 0.1674, 0.1673, 0.0537], ["Ga", 0.3352, 0.5004, 0.0528], ["Ga", 0.5003, 0.8334, 0.0537], ["Ga", 0.499, 0.3337, 0.0534], ["Ga", 0.6657, 0.6661, 0.0537], ["Ga", 0.833, 0.9992, 0.054], ["Ga", 0.667, 0.1665, 0.0543], ["Ga", 0.833, 0.4999, 0.054], ["Ga", 0.0012, 0.8341, 0.0543], ["Ga", 0.0006, 0.3342, 0.0537], ["N", 0.0, 0.5, 0.0672], ["N", 0.1667, 0.8333, 0.0672], ["N", 0.0, 0.0, 0.0672], ["N", 0.1667, 0.3333, 0.0672], ["N", 0.3333, 0.6667, 0.0672], ["N", 0.3333, 0.1667, 0.0672], ["N", 0.5, 0.5, 0.0672], ["N", 0.6667, 0.8333, 0.0672], ["N", 0.5, 0.0, 0.0672], ["N", 0.6667, 0.3333, 0.0672], ["N", 0.8333, 0.6667, 0.0672], ["N", 0.8333, 0.1667, 0.0672], ["Ga", 0.0, 0.5, 0.1078], ["Ga", 0.1667, 0.8333, 0.1078], ["Ga", 0.0, 0.0, 0.1078], ["Ga", 0.1667, 0.3333, 0.1078], ["Ga", 0.3333, 0.6667, 0.1078], ["Ga", 0.3333, 0.1667, 0.1078], ["Ga", 0.5, 0.5, 0.1078], ["Ga", 0.6667, 0.8333, 0.1078], ["Ga", 0.5, 0.0, 0.1078], ["Ga", 0.6667, 0.3333, 0.1078], ["Ga", 0.8333, 0.6667, 0.1078], ["Ga", 0.8333, 0.1667, 0.1078], ["N", 0.1667, 0.6667, 0.121], ["N", 0.3333, 1.0, 0.121], ["N", 0.1667, 0.1667, 0.121], ["N", 0.3333, 0.5, 0.121], ["N", 0.5, 0.8333, 0.121], ["N", 0.5, 0.3333, 0.121], ["N", 0.6667, 0.6667, 0.121], ["N", 0.8333, 1.0, 0.121], ["N", 0.6667, 0.1667, 0.121], ["N", 0.8333, 0.5, 0.121], ["N", 0.0, 0.8333, 0.121], ["N", 1.0, 0.3333, 0.121], ["Ga", 0.1667, 0.6667, 0.1616], ["Ga", 0.3333, 1.0, 0.1616], ["Ga", 0.1667, 0.1667, 0.1616], ["Ga", 0.3333, 0.5, 0.1616], ["Ga", 0.5, 0.8333, 0.1616], ["Ga", 0.5, 0.3333, 0.1616], ["Ga", 0.6667, 0.6667, 0.1616], ["Ga", 0.8333, 1.0, 0.1616], ["Ga", 0.6667, 0.1667, 0.1616], ["Ga", 0.8333, 0.5, 0.1616], ["Ga", 0.0, 0.8333, 0.1616], ["Ga", 1.0, 0.3333, 0.1616], ["N", 0.0, 0.5, 0.1749], ["N", 0.1667, 0.8333, 0.1749], ["N", 0.0, 0.0, 0.1749], ["N", 0.1667, 0.3333, 0.1749], ["N", 0.3333, 0.6667, 0.1749], ["N", 0.3333, 0.1667, 0.1749], ["N", 0.5, 0.5, 0.1749], ["N", 0.6667, 0.8333, 0.1749], ["N", 0.5, 0.0, 0.1749], ["N", 0.6667, 0.3333, 0.1749], ["N", 0.8333, 0.6667, 0.1749], ["N", 0.8333, 0.1667, 0.1749], ["Ga", 0.0, 0.5, 0.2155], ["Ga", 0.1667, 0.8333, 0.2155], ["Ga", 0.0, 0.0, 0.2155], ["Ga", 0.1667, 0.3333, 0.2155], ["Ga", 0.3333, 0.6667, 0.2155], ["Ga", 0.3333, 0.1667, 0.2155], ["Ga", 0.5, 0.5, 0.2155], ["Ga", 0.6667, 0.8333, 0.2155], ["Ga", 0.5, 0.0, 0.2155], ["Ga", 0.6667, 0.3333, 0.2155], ["Ga", 0.8333, 0.6667, 0.2155], ["Ga", 0.8333, 0.1667, 0.2155], ["N", 0.1667, 0.6667, 0.2288], ["N", 0.3333, 1.0, 0.2288], ["N", 0.1667, 0.1667, 0.2288], ["N", 0.3333, 0.5, 0.2288], ["N", 0.5, 0.8333, 0.2288], ["N", 0.5, 0.3333, 0.2288], ["N", 0.6667, 0.6667, 0.2288], ["N", 0.8333, 1.0, 0.2288], ["N", 0.6667, 0.1667, 0.2288], ["N", 0.8333, 0.5, 0.2288], ["N", 0.0, 0.8333, 0.2288], ["N", 1.0, 0.3333, 0.2288], ["H", 0.3333, 1.0, 0.25], ["H", 0.1667, 0.1667, 0.25], ["H", 0.3333, 0.5, 0.25], ["H", 0.5, 0.8333, 0.25], ["H", 0.6667, 0.6667, 0.25], ["H", 0.6667, 0.1667, 0.25], ["H", 0.8333, 0.5, 0.25], ["H", 0.0, 0.8333, 0.25], ["H", 1.0, 0.3333, 0.25], ["Nb", 0.3297, 0.3522, 0.8859], ["Pr", 0.1063, 0.1552, 0.7631], ["O", 0.3122, 0.1312, 0.9616], ["Pr", 0.2393, 0.8481, 0.7263], ["O", 0.1367, 0.0626, 0.8087], ["O", 0.9637, 0.8988, 0.7692], ["O", 0.9086, 0.372, 0.8706], ["N", 0.1487, 0.2549, 0.8624], ["O", 0.4556, 0.8551, 0.8129], ["Pr", 0.638, 0.4838, 0.6536], ["O", 0.8498, 0.9204, 0.7202], ["N", 0.3722, 0.5441, 0.7554], ["O", 0.0409, 0.9489, 0.866], ["O", 0.1259, 0.792, 0.8037], ["O", 0.352, 0.0132, 0.7635], ["O", 0.6889, 0.8854, 0.6199], ["Nb", 0.5008, 0.7022, 0.8865], ["O", 0.7455, 0.1059, 0.6615], ["O", 0.2978, 0.8366, 0.6824], ["O", 0.6046, 0.0451, 0.8504], ["Nb", 0.2743, 0.7638, 0.8257], ["O", 0.4395, 0.3993, 0.8543], ["O", 0.87, 0.6593, 0.8044], ["O", 0.2321, 0.8554, 0.855], ["Pr", 0.6859, 0.6162, 0.837], ["O", 0.1593, 0.5883, 0.8022], ["O", 0.8255, 0.8684, 0.8204], ["O", 0.6929, 0.3007, 0.9067], ["O", 0.3545, 0.2621, 0.7668], ["N", 0.6534, 0.8166, 0.9602], ["Nb", 0.5141, 0.496, 0.7619], ["O", 0.5696, 0.396, 0.7371], ["Pr", 0.7008, 0.1094, 0.8928], ["O", 0.9896, 0.4245, 0.6941], ["Nb", 0.7181, 0.2271, 0.7867], ["N", 0.559, 0.5082, 0.9573], ["N", 0.6452, 0.6829, 0.9026], ["O", 0.1442, 0.8317, 0.621], ["O", 0.8573, 0.1584, 0.9632], ["O", 0.1512, 0.0017, 0.6673], ["Nb", 0.0172, 0.0003, 0.6929], ["O", 0.5145, 0.9974, 0.9626], ["O", 0.0456, 0.8696, 0.7172], ["O", 0.4341, 0.2906, 0.6686], ["O", 0.1563, 0.3454, 0.7948], ["Pr", 0.3753, 0.2438, 0.816], ["N", 0.3419, 0.5157, 0.8958], ["Nb", 0.6587, 0.9412, 0.8308], ["O", 0.4082, 0.1004, 0.7116], ["Pr", 0.8037, 0.428, 0.7184], ["O", 0.1453, 0.837, 0.9606], ["N", 0.2376, 0.4442, 0.6784], ["O", 0.1509, 0.3259, 0.9611], ["O", 0.8748, 0.1808, 0.6172], ["Pr", 0.0811, 0.4048, 0.8371], ["O", 0.83, 0.6815, 0.6209], ["O", 0.6973, 0.4364, 0.8595], ["Nb", 0.8093, 0.3047, 0.6416], ["Pr", 0.1702, 0.6218, 0.6574], ["Nb", 0.1859, 0.006, 0.9356], ["O", 0.6316, 0.2941, 0.9642], ["O", 0.7413, 0.3655, 0.6737], ["Pr", 0.2614, 0.2806, 0.6444], ["O", 0.3254, 0.1351, 0.62], ["O", 0.4405, 0.3074, 0.9117], ["N", 0.7826, 0.5472, 0.9226], ["N", 0.9691, 0.4604, 0.6255], ["N", 0.8915, 0.4087, 0.7918], ["N", 0.6615, 0.2963, 0.6213], ["O", 0.8572, 0.7138, 0.9647], ["O", 0.1266, 0.1683, 0.7151], ["O", 0.9895, 0.6974, 0.6671], ["Nb", 0.8387, 0.7547, 0.7321], ["O", 0.2664, 0.9684, 0.9069], ["Nb", 0.4684, 0.1794, 0.7459], ["O", 0.9125, 0.6291, 0.75], ["O", 0.0054, 0.8436, 0.9182], ["Nb", 0.606, 0.373, 0.933], ["Nb", 0.9892, 0.8188, 0.6428], ["O", 0.9934, 0.0082, 0.6198], ["Nb", 0.1933, 0.4913, 0.7666], ["N", 0.5816, 0.7637, 0.8498], ["Nb", 0.9886, 0.6047, 0.784], ["Nb", 0.0871, 0.3254, 0.6972], ["Nb", 0.006, 0.0911, 0.877], ["Nb", 0.0871, 0.8069, 0.8826], ["O", 0.3383, 0.6852, 0.9617], ["N", 0.8722, 0.8881, 0.6654], ["O", 0.9146, 0.1391, 0.909], ["Pr", 0.3936, 0.0626, 0.661], ["O", 0.8421, 0.057, 0.8576], ["O", 0.9179, 0.6746, 0.8635], ["N", 0.0497, 0.6397, 0.9038], ["O", 0.0167, 0.0203, 0.9623], ["O", 0.1402, 0.1386, 0.9144], ["O", 0.4681, 0.4621, 0.6209], ["Nb", 0.98, 0.6612, 0.939], ["Nb", 0.6926, 0.6796, 0.9407], ["O", 0.083, 0.3464, 0.7412], ["O", 0.0153, 0.1667, 0.6693], ["Nb", 0.9858, 0.8765, 0.806], ["O", 0.2632, 0.6302, 0.8498], ["N", 0.6644, 0.2145, 0.7491], ["Nb", 0.8291, 0.0155, 0.6432], ["N", 0.5125, 0.8613, 0.9074], ["O", 0.3124, 0.6601, 0.6215], ["O", 0.5665, 0.2248, 0.8028], ["O", 0.1434, 0.629, 0.7528], ["O", 0.5319, 0.479, 0.8001], ["Nb", 0.8361, 0.4817, 0.884], ["O", 0.7625, 0.6242, 0.7047], ["Nb", 0.4969, 0.8373, 0.9466], ["O", 0.677, 0.6718, 0.7566], ["O", 0.7432, 0.0744, 0.7984], ["O", 0.9917, 0.5362, 0.9631], ["Nb", 0.0089, 0.1694, 0.9446]]}, "definitions": "The barrier for holes is the channel's valence edge less the insulator's, and that for electrons is the insulator's conduction edge less the channel's. By our own rule, the glass's valence edge passes over one filled level for every 20 anions, which in oxides usually puts it 0.2 to 0.7 eV under the highest, and with nitrogen can put it further. Its conduction edge passes over up to as many empty levels that are spread over fewer than ten atoms.", "run_times": ["r²SCAN and HSE06 on the channel's crystal in our DFT code (4 atoms): 11 s on 16 vCPUs (Intel Xeon).", "melt, quench and vibrations of the glass with PET-MAD, 6 runs (99 atoms): 1,165 to 1,308 s each on 4 vCPUs (Intel Xeon).", "r²SCAN relaxation of the glass in our DFT code, 6 runs (99 atoms): 450 to 1,407 s each on 16 vCPUs (Intel Xeon).", "levels of the glass in our DFT code, once with HSE06 and twice with dielectric-dependent PBE0, 6 runs (99 atoms): 396 to 777 s each on 16 vCPUs (Intel Xeon).", "melt and quench of the insulator on the channel with PET-MAD, 10 runs (284 atoms): 642 to 2,291 s each on 16 vCPUs (AMD EPYC, Intel Xeon).", "r²SCAN relaxation of the stack in our DFT code, 10 runs (374 atoms): 693 to 1,370 s each on 16 vCPUs (Intel Xeon)."]}